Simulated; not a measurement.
{"formula": "CuPdO3", "space_group": "P-1", "property": "relaxed structure and formation energy", "method": {"name": "r²SCAN+U (U = 3 eV on Cu)", "program": "dft", "known_error": "On oxides, oxysalts and halides of mono- and divalent Cu in our tests, each left out of the fit of its elements' energies, it missed measured formation enthalpies by 0.02 eV per atom on average. Its competing phases and elements may have used any of our builds. Put on one zero, their energies agreed within 0.13 meV per atom in nine of ten, but about one magnetic run in fifty ended in another state."}, "notes": ["A learned potential took the relaxation's first steps, and DFT finished it. No distortion of lower symmetry was looked for, except any that an order of spins or orbitals brings, so the crystal may be unstable against one.", "The hull is built from a list of measured and predicted phases of these elements, in the same method. Most of those were relaxed by a learned potential and then loosely by DFT, which in a few left the potential's cell as it was.", "The energies of the metals with a U, and of O₂, F₂ and Cl₂, each have a shift that is fitted to measured formation enthalpies.", "A label such as O1 counts that element's sites, in the structure's order.", "The formation energy is relative to Cu's fitted energy, fcc Pd (ferromagnetic in r²SCAN, unlike the real metal; the moments lower that metal by about 10 meV per Pd atom) and O₂'s fitted energy.", "In our tests on ten oxides and oxychlorides of divalent Cu, the gap in r²SCAN with a U missed measured ones by 0.4 eV on average, and was from 1.0 too narrow to 0.4 too wide.", "r²SCAN+U can choose the wrong magnetic order, or give one to a crystal that really has none.", "Where Cu is beyond divalent, the gap and the moments can be false: r²SCAN with a U gave both to LaCuO₃, whose films are paramagnetic metals (Wang et al., arXiv:2504.07369, 2025).", "With a U, an order of the d orbitals can distort a crystal far more than it really does."], "caution": "Some of these results are doubtful; see the notes after them.", "structure": {"cell": {"a": 4.969, "b": 5.101, "c": 5.264, "alpha": 64.61, "beta": 89, "gamma": 63.52}, "sites": [["Cu", "2i", 0.1394, 0.2278, 0.432], ["Pd", "2i", 0.3384, 0.8157, 0.0231], ["O", "2i", 0.0509, 0.0022, 0.2531], ["O", "2i", 0.2731, 0.2743, 0.7642], ["O", "2i", 0.429, 0.3435, 0.2377]], "relaxed_in": "r²SCAN+U (U = 3 eV on Cu)", "before_relaxation": {"source": "a calculated one from the Open Quantum Materials Database", "space_group": "R-3", "cell": {"a": 5.127, "c": 13.624}, "sites": [["Cu", "6c", 0, 0, 0.141], ["Pd", "6c", 0, 0, 0.3434], ["O", "18f", 0.0058, 0.3092, 0.2489]]}}, "values": {"formation_energy_eV_per_atom": -0.633, "energy_above_hull_meV_per_atom": 25, "band_gap_eV": 1.08, "gap_is_direct": false, "least_direct_gap_eV": 1.2, "density_g_per_cm3": 6.87, "volume_Å3_per_atom": 10.54, "magnetic_order": "antiferromagnetic", "kind_of_order_is_decided_in_this_method": true, "net_moment_μB_per_formula_unit": 0.0, "dimensions_of_bonding": 3, "is_polar": false, "nearest_neighbours_Å": {"Cu–O": 1.91, "Pd–O": 1.99}, "neighbours": {"Cu": "6 O (5 at 1.91 to 2.21 and 1 at 2.51 Å) [CuO₆ octahedron, uneven bonds, angles 74 to 105°]", "Pd": "6 O at 1.99 to 2.03 Å [PdO₆ octahedron, angles 80 to 99°]", "O1": "2 Cu at 1.95 and 2.07 Å and 2 Pd at 2.01 and 2.03 Å", "O2": "2 Pd at 2.01 Å and 2 Cu at 2.02 and 2.21 Å", "O3": "2 Cu at 1.91 and 2.51 Å and 2 Pd at 1.99 and 2.00 Å"}, "shortest_distances_of_other_pairs_Å": {"Cu–Pd": 2.78, "Cu–Cu": 2.9, "Pd–Pd": 2.91}, "lowest_mixture_of_other_formulas": [{"formula": "CuPd3O6", "space_group": "Cmmm", "share_of_atoms": 0.667, "formation_energy_eV_per_atom": -0.661, "structure_is_from": "OQMD"}, {"formula": "CuO", "space_group": "C2/c", "share_of_atoms": 0.267, "formation_energy_eV_per_atom": -0.813, "structure_is_from": "the Materials Project"}, {"formula": "O2", "share_of_atoms": 0.067}], "energy_above_that_mixture_meV_per_atom": 24}, "notes_on_the_results": {"notes": ["The crystal's relaxation began in space group R-3 with 10 atoms in the primitive cell, and didn't keep that symmetry.", "Through its 6 O, Cu shares a face with 1 Pd, edges with 3 Cu, and corners with 9 Pd. Through its 6 O, Pd shares a face with 1 Cu, edges with 3 Pd, and corners with 9 Cu.", "The crystal lies 25 meV per atom above another structure of this formula, one from Alexandria in space group Cmmm. That structure has a formation energy of −0.658 eV per atom and 10.6 Å³ per atom, and is listed with 10 atoms in its primitive cell. On its own mesh of k-points, that structure's gap is 0.2 eV in r²SCAN+U (a full calculation may find another magnetic order, and a gap that differs by about 1 eV).", "Occupations of the d shells' natural orbitals, out of 1 for each spin, with U = 3 eV on Cu: Cu, majority 0.99 × 3, 0.98 × 2 and minority 0.99 × 3, 0.98, 0.37.", "The electrons with a U may settle in several states, and this is the lowest that a search found in this cell. The orbitals with a U have less symmetry than the starting structure, and the atoms were free to follow.", "The band gap is indirect, from a point near k = (0.25, 0.36, −0.18) to the zone-boundary point k = (0, 0.5, 0). The least direct gap lies at a point near k = (0.05, 0.5, 0.17). Here k is in the reciprocal axes of the conventional cell."]}, "run_times": {"relaxation_and_ground_state": ["The learned potential PET-MAD, first guess at the structure, which DFT may not use (10 atoms): 7 s on 4 vCPUs (Intel Xeon).", "r²SCAN+U single point (10 atoms, 98 k-points, spin-polarised): 9 s on 4 vCPUs (AMD EPYC).", "r²SCAN+U search for the lowest filling of the orbitals, 3 runs (10 atoms, 3×3×3 k-mesh, spin-polarised, light settings): 17 s to 1.7 min each on 4 vCPUs (Intel Xeon), summing to 2.7 min.", "r²SCAN+U single point, 14 runs (10 atoms): from 11 s (180 k-points, light settings) to 68 s (392 k-points, spin-polarised, light settings) on 4 vCPUs, summing to 7.2 min.", "r²SCAN+U single point, 24 runs (spin-polarised): from 11 s (10 atoms, 180 k-points, light settings) to 76 s (20 atoms, 196 k-points, light settings) on 16 vCPUs, summing to 11 min.", "r²SCAN+U relaxation, 5 runs (10 atoms, spin-polarised): from 22 s (100 k-points, 6 steps) to 63 s (6×6×6 k-mesh, 10 steps) on 16 vCPUs (Intel Xeon), summing to 3.6 min.", "r²SCAN+U single point with band energies, 3 runs (10 atoms, 392 k-points, spin-polarised): from 24 s (bands at 51 k-points) to 50 s (bands at 316 k-points) on 16 vCPUs, summing to 1.8 min.", "Together these used 5.1 vCPU-hours."]}}